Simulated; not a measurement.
{"formula": "YCo4Ga", "space_group": "P6/mmm", "property": "magnetic ground state among collinear orders", "method": {"name": "r²SCAN", "program": "dft", "known_error": "On metals of V to Ni other than oxides and halides in our tests, it told rightly whether a magnet has a net moment or is an antiferromagnet in 82 of 96, made strong magnets' net moments 14% too large on average, and gave moments to 13 of 22 that have no magnetic order. Its competing phases and elements may have used any of our builds. Put on one zero, their energies agreed within 0.13 meV per atom in nine of ten, but about one magnetic run in fifty ended in another state."}, "notes": ["The moments are spins alone, and a site's is that within a sphere whose radius is about 0.4 of its atom's shortest bond.", "A label such as Y1 counts that element's sites, in the structure's order.", "r²SCAN puts the magnetic metals Cr, Fe and Co too low in energy beside many of their compounds, so one that has been made can seem unstable, most of all where that element is among its competing phases.", "Plain r²SCAN's moments in the antiferromagnetic metals that we tested were about right where the measured ones are large, but 1 to 2 μB too high where those are about 2 μB or less. Plain r²SCAN also gives moments, small or large, to many metals that have no magnetic order."], "caution": "Some of these results are doubtful; see the notes after them.", "values": {"magnetic_order": "antiferromagnetic", "kind_of_order_is_decided_in_this_method": true, "net_moment_μB_per_formula_unit": 0.0, "site_moments_μB": {"Y1": [0.17, -0.17], "Y2": [0.05, -0.05], "Co1": [1.71, -1.71, 1.67, -1.67], "Co2": [1.79, -1.79], "Ga": [0.05, -0.05, 0.0]}, "list_of_orders": [{"order": "the ground state's order (spins opposed in none of the Co1–Co2 pairs at 2.41 Å and 2/3 of the Co1–Co1 pairs at 3.16 Å)", "energy_meV_per_magnetic_atom": -16.5}, {"order": "parallel spins", "energy_meV_per_magnetic_atom": 0}, {"order": "spins opposed in 1/6 of the Co1–Co2 pairs at 2.41 Å and all of the Co1–Co1 pairs at 3.16 Å", "energy_meV_per_magnetic_atom": 69}, {"order": "spins opposed in all of the Co1–Co2 pairs at 2.41 Å and none of the Co1–Co1 pairs at 3.16 Å (1.3 μB on Co)", "energy_meV_per_magnetic_atom": 269}]}, "measured": ["Measured on YCo4Ga (alloy, P6/mmm): saturation moment per atom 0.7167 μB (4 K, magnetisation to 9 T)."], "structure": {"cell": {"a": 8.658, "c": 3.973}, "sites": [["Y", "1a", 0, 0, 0], ["Y", "2c", "1/3", "2/3", 0], ["Co", "6j", 0.3177, 0, 0], ["Co", "6m", 0.1635, 0.327, 0.5], ["Ga", "3g", 0.5, 0, 0.5]], "relaxed_in": "r²SCAN", "starting_structure": "a guess, made by putting other elements into another crystal's structure, and relaxing or resizing it with learned potentials"}, "ground_state": {"method": "r²SCAN", "program": "dft", "energy_above_hull_meV_per_atom": 23}, "notes_on_the_results": {"notes": ["By their coarse meshes of k-points, the list's energies can be several meV off.", "Spins are parallel out to 2.75 Å, and opposed in 2/3 of the Co1–Co1 pairs at 3.16 Å and in none at 3.97 Å.", "This is the lowest state found from 13 collinear starts. The list's distances and energies, per Co, are from rougher runs with fewer k-points, on the structure relaxed from parallel spins. With the two compared states relaxed and with the full k-points, this state lies 17.5 meV per Co below parallel spins. The list leaves out further states, from +127 up."]}}